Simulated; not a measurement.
{"formula": "Tl2UTe3O12", "space_group": "R-3m", "property": "electric field gradients and quadrupole couplings", "method": {"name": "r²SCAN", "program": "dft", "known_error": "In our tests on 74 crystals, none a known magnet or with a U, 83 quadrupole couplings lay typically 10% from the measured ones, but small ones can be far off, and in four salts with nearly degenerate d orbitals Fe's Mössbauer splittings were mostly 1.6 to 3 times too large."}, "notes": ["The gradients are for atoms at rest. Vzz is the tensor's principal value of largest size. A coupling is the size of eQVzz/h, for the isotope's tabulated quadrupole moment Q (Stone, IAEA, INDC(NDS)-0833, 2021). A site's number counts its element's sites in the structure's order.", "Spin–orbit coupling is left out, which can move the gradients at and beside Tl, U and Te. In our tests it moved some heavy elements' by next to nothing, and Bi's in Bi₂Se₃ by over half.", "We haven't compared a gradient at Tl with measurement, so the known error doesn't cover it.", "The gradients are those of the magnetic state, whose order, uneven filling of the orbitals or slight distortion can give a site a gradient or an asymmetry that the structure's symmetry forbids. Where it makes a site's atoms differ, the largest is given. An NQR line leaves out the hyperfine field of that order, which would split it.", "The remaining notes are on the crystal's structure and ground state.", "A partly filled 5f shell has several states in r²SCAN, and a calculation can end in one that is up to 0.1 eV per atom above the lowest, with another gap and another ranking of the magnetic orders.", "The ground state's moments on uranium are the spins alone, without the orbital moments that spin–orbit coupling brings. The real moments on uranium, and their order, may be quite different, or they may vanish.", "r²SCAN can give a metal moments that are too large, or that the real one lacks, and can choose the wrong order."], "caution": "Some of these results are doubtful; see the notes after them.", "structure": {"cell": {"a": 7.336, "c": 18.935}, "sites": [["Tl", "6c", 0, 0, 0.3918], ["U", "3a", 0, 0, 0], ["Te", "9d", 0.5, 0, 0.5], ["O", "18h", 0.1363, 0.8637, 0.9332], ["O", "18h", 0.1312, 0.8688, 0.184]], "relaxed_in": "r²SCAN", "starting_structure": "a calculated one from the Alexandria database"}, "values": {"sites": {"Tl": {"Vzz_1e21_V_per_m2": 0.18, "asymmetry": 0.08}, "U": {"Vzz_1e21_V_per_m2": null}, "Te": {"Vzz_1e21_V_per_m2": -11.7, "asymmetry": 0.45}, "O1": {"Vzz_1e21_V_per_m2": 11.1, "asymmetry": 0.07, "Vzz_axis": "towards a neighbouring Te", "isotope": "17O", "quadrupole_coupling_size_MHz": 6.89, "highest_NQR_line_MHz": 2.07}, "O2": {"Vzz_1e21_V_per_m2": 15.0, "asymmetry": 0.52, "Vzz_axis": "at right angles to c", "isotope": "17O", "quadrupole_coupling_size_MHz": 9.27, "highest_NQR_line_MHz": 2.65}}}, "ground_state": {"method": "r²SCAN", "program": "dft", "energy_above_hull_meV_per_atom": 33, "magnetic_order": "antiferromagnetic", "kind_of_order_is_decided_in_this_method": false}, "notes_on_the_results": {"notes": ["In 10²¹ V/m², Vzz comes out as −31.5 (asymmetry 0.00) at U. That isn't given as a value, since the f shell may be partly filled, and this calculation can't be relied on for which of its orbitals are filled.", "By Löwdin's projections, O1's p orbital along the axis of Vzz holds 1.45 electrons, and the two across it 1.74 each on average; O2's p orbital along the axis of Vzz holds 1.43 electrons, and the two across it 1.82 each on average. These counts move charge from anions to cations, so they compare only between sites with like neighbours, and to about 0.03 electron. In our tests such counts followed large changes of a gradient, but not always those of about 10%.", "At Tl and Te, a coarser mesh of k-points may change the gradient by up to a quarter, or by 0.04 × 10²¹ V/m² where it is small.", "The remaining notes are on the crystal's structure and ground state.", "The magnetic order is undecided, since the lowest states are too close to rank with confidence.", "The ground state's Fermi level lies about 0.7 eV above a gap of about 1.8 eV, with 4 electrons between them for every 36 atoms. r²SCAN puts the filled 5f levels of uranium too high and the empty ones too low, which can close a gap. Such salts are usually insulators, so the real crystal may well have a gap."]}, "run_times": {"this_property": ["r²SCAN single point with electric field gradients, 2 runs (36 atoms, spin-polarised): 75 s (96 k-points) and 2.9 min (200 k-points) on 16 vCPUs (Intel Xeon).", "r²SCAN single point (36 atoms, 216 k-points, spin-polarised): 4.8 min on 16 vCPUs (Intel Xeon).", "Together these used 2.4 vCPU-hours."]}}